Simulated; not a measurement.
{"case": "Te in place of N at the interface of AlN on GaN(0001)", "method": "The results below are calculated by density functional theory, and not measured. Each follows the name of its functional. The learned potential PET-MAD relaxed 72 starting structures. From its lowest and displacements of the best, r²SCAN in our DFT code (PAW, 500 eV, Gaussian smearing of 0.1 eV) relaxed 17 to 0.02 eV/Å on a shifted 4×4 k-mesh, and gave the listed sites' values on 10×10. The cell keeps the clean superlattice's size. HSE06, also in our DFT code, ran on the whole cell at r²SCAN's structures. Its value is its difference from r²SCAN on 4×4, added to r²SCAN's. Taking that on 3×3 instead moves the energies and shifts that are given by up to 0.02 eV. Band edges are the bulk crystal's in the same functional, placed in the cell by the potential at its atoms. A site has spin only where a moment is given, but HSE06 also allows it on the others that have no wide gap. Nothing has spin–orbit coupling.", "check_against_measurements": "Eight partition energies, of B, P and As between Si or Ge and SiGe and of Be and Zn at junctions on GaAs and InP, were compared with values worked out from measured concentrations, after scaling to the measured alloy where that differed. r²SCAN had the preferred side right in all eight and missed them by 0.05 eV (root mean square), and HSE06 by 0.07 eV, against 0.12 eV for guessing no preference. Arsenic was tested only against Ge, and the values on Si are means over two ordered alloys, of which that with 25% Ge gave P no preference. No measurement tested the segregation energies to the interface itself, the shifts, the offsets, any interstitial, any other dopant or host, or any other sort of junction.", "numerical_checks": "In 13 cases at such junctions, r²SCAN single points in VASP came within 0.02 eV of our DFT code's for one segregation energy each and any shift, and a finer k-mesh moved those by up to 0.02 eV. A longer search found no lower site for that energy. In eight more, with Li, Na, Cu, Br, Tl, Pb, Sc and Cd, r²SCAN in VASP came within 0.03 eV.", "limits": "This is one ordered interface at 0 K, with one dopant atom in each cell. It has no steps, dislocations, vacancies, clusters or second phases, which can dominate a real sample, and nothing tests whether so much of the dopant would dissolve.", "interface": "Calculated figures here are r²SCAN's, unless another method is named. The cell is a coherent (0001) superlattice of 23 Å of GaN and 22 Å of AlN, in the wurtzite structure, at r²SCAN's lattice constant of GaN (a = 3.183 Å). The AlN is stretched by 2.4% in the plane. The two interfaces have opposite polarisation charges, and the doped one, in the cell's middle, has the AlN on the Ga-polar face. In the clean cell no carriers screen those charges, so an electron's energy changes by −0.52 eV/nm upwards through the GaN and by +0.58 through the AlN. These fields depend on the layers' thicknesses, and a dopant's carriers can screen them. The atoms and the period were relaxed in r²SCAN from the ideal lattice's sites. No intermixed or stepped interface was tried, and there are no dislocations.", "definitions": "The segregation energy is that of the cell with Te on the lowest site found at the interface, less that with it on the lowest found in one side's interior, both in place of N. It is negative where the dopant prefers the interface, which reaches from about 4.4 Å under the boundary to 2.5 Å over it. The boundary is the height at which GaN, below, meets AlN. The energies in sites count from that lowest site at the interface. Every cell is neutral and has one dopant, so in an interior too the dopants form a sheet. Its carriers can pass to the other side, 1 to 2 nm away, so that reference isn't a bulk crystal's at a set Fermi level. The shift is the rise that the dopant gives to the bands of AlN against those of GaN, from the electrostatic potential at each side's deep atoms, followed along its slope to the boundary. Only one of the cell's two interfaces is doped. An offset is the edge of AlN less that of GaN. It wasn't tried in place of Ga or Al or as an interstitial, where it may lie lower.", "warnings": ["There is no value at a lower density, so how far the results are from a lone dopant's is untested.", "Some of these results are doubtful; see the notes after them."], "dopant_density_in_1e14_per_cm2": 2.85, "segregation_energy_eV": {"from the interior of GaN": {"r2SCAN": 0.02, "HSE06": -0.01}, "from the interior of AlN": {"r2SCAN": -1.33, "HSE06": -1.13}}, "band_offset_shift_eV": {"r2SCAN": null, "HSE06": null}, "lowest_site_at_the_interface": {"relaxed_in": "r2SCAN", "place": "the fourth atomic layer of GaN", "sort": "in place of N", "height_over_the_boundary_A": -4.2, "neighbours": "4 Ga at 2.40 to 2.46 Å", "replaces_atom": 57, "moment_muB": {"r2SCAN": 0.8}}, "partition_energy_eV": {"inside AlN less inside GaN": {"r2SCAN": 1.35, "HSE06": 1.13}}, "band_offsets_eV": {"r2SCAN": {"clean": {"valence": -0.5, "conduction": 1.51}}, "HSE06": {"clean": {"valence": -0.48, "conduction": 1.39}}}, "sites": [{"relaxed_in": "r2SCAN", "place": "the interior of GaN", "sort": "in place of N", "height_over_the_boundary_A": -12.0, "neighbours": "4 Ga at 2.40 to 2.46 Å", "replaces_atom": 33, "moment_muB": {"r2SCAN": 0.8}, "counts_as_the_interface": false, "energy_eV": {"r2SCAN": -0.02, "HSE06": 0.01}}, {"relaxed_in": "r2SCAN", "place": "the sixth atomic layer of GaN", "sort": "in place of N", "height_over_the_boundary_A": -6.8, "neighbours": "4 Ga at 2.40 to 2.46 Å", "replaces_atom": 49, "moment_muB": {"r2SCAN": 0.8}, "counts_as_the_interface": false, "energy_eV": {"r2SCAN": -0.01}}, {"relaxed_in": "r2SCAN", "place": "the fourth atomic layer of GaN", "sort": "in place of N", "height_over_the_boundary_A": -4.2, "neighbours": "4 Ga at 2.40 to 2.46 Å", "replaces_atom": 57, "moment_muB": {"r2SCAN": 0.8}, "counts_as_the_interface": true, "energy_eV": {"r2SCAN": 0.0, "HSE06": 0.0}, "band_offset_shift_eV": {"r2SCAN": null, "HSE06": null}}, {"relaxed_in": "r2SCAN", "place": "the second atomic layer of GaN", "sort": "in place of N", "height_over_the_boundary_A": -1.6, "neighbours": "4 Ga at 2.40 to 2.46 Å", "replaces_atom": 65, "moment_muB": {"r2SCAN": 0.9}, "counts_as_the_interface": true, "energy_eV": {"r2SCAN": 0.1, "HSE06": 0.08}, "band_offset_shift_eV": {"r2SCAN": null, "HSE06": null}}, {"relaxed_in": "r2SCAN", "place": "the interior of AlN", "sort": "in place of N", "height_over_the_boundary_A": 10.8, "neighbours": "4 Al at 2.40 to 2.45 Å", "replaces_atom": 105, "moment_muB": {"r2SCAN": 1.0}, "counts_as_the_interface": false, "energy_eV": {"r2SCAN": 1.33, "HSE06": 1.13}}], "change_in_an_electrons_potential_energy": {"about": "In r²SCAN, with the dopant on that lowest site: the median over the other atoms in slices of 4 Å, against the deep atoms of GaN.", "height_over_the_boundary_A": [-22, -18, -14, -10, -6, -2, 2, 5, 10, 14, 18, 21], "eV": [0.1, 0.06, 0.03, -0.01, 0.05, 0.02, 0.06, 0.08, 0.09, 0.1, 0.11, 0.12]}, "why_null": ["For r²SCAN's shift, HSE06's shift and a shift in sites: the doped cell has a partly filled band or bent bands, so that the shift depends on where it's read."], "structures": {"about": "Cartesian positions in Å, both relaxed in r²SCAN. The doped one has the lowest site at the interface, and began from PET-MAD's relaxed structure. Atoms count from 1.", "cell": [[6.3656, 0.0, 0.0], [-3.1828, 5.5127, 0.0], [0.0, 0.0, 45.472]], "boundary_z": 23.05, "clean": ["N 0.000 1.838 0.713", "N -1.592 4.595 0.713", "N 3.182 1.838 0.712", "N 1.591 4.595 0.713", "Ga 1.591 0.920 1.349", "Ga -0.001 3.676 1.349", "Ga 4.774 0.920 1.349", "Ga 3.182 3.676 1.349", "N 1.591 0.919 3.311", "N -0.001 3.676 3.312", "N 4.774 0.919 3.312", "N 3.182 3.676 3.312", "Ga -0.001 1.838 3.937", "Ga -1.592 4.595 3.937", "Ga 3.182 1.838 3.937", "Ga 1.591 4.594 3.937", "N -0.001 1.838 5.900", "N -1.592 4.594 5.900", "N 3.182 1.838 5.900", "N 1.591 4.594 5.900", "Ga 1.591 0.919 6.526", "Ga -0.001 3.676 6.526", "Ga 4.774 0.919 6.526", "Ga 3.182 3.676 6.526", "N 1.591 0.919 8.490", "N -0.001 3.676 8.490", "N 4.774 0.919 8.490", "N 3.182 3.676 8.490", "Ga -0.001 1.838 9.115", "Ga -1.592 4.594 9.115", "Ga 3.182 1.838 9.115", "Ga 1.591 4.594 9.115", "N -0.001 1.838 11.079", "N -1.592 4.594 11.079", "N 3.182 1.838 11.079", "N 1.591 4.594 11.079", "Ga 1.591 0.919 11.705", "Ga -0.001 3.676 11.705", "Ga 4.773 0.919 11.705", "Ga 3.182 3.676 11.705", "N 1.590 0.919 13.668", "N -0.001 3.676 13.668", "N 4.773 0.919 13.668", "N 3.182 3.676 13.668", "Ga -0.001 1.838 14.294", "Ga -1.593 4.594 14.294", "Ga 3.182 1.838 14.294", "Ga 1.590 4.594 14.294", "N -0.001 1.838 16.258", "N -1.593 4.594 16.258", "N 3.182 1.838 16.258", "N 1.590 4.594 16.258", "Ga 1.590 0.919 16.884", "Ga -0.001 3.675 16.884", "Ga 4.773 0.919 16.884", "Ga 3.181 3.675 16.884", "N 1.590 0.919 18.848", "N -0.001 3.675 18.848", "N 4.773 0.919 18.848", "N 3.181 3.675 18.848", "Ga -0.001 1.838 19.473", "Ga -1.593 4.594 19.473", "Ga 3.181 1.837 19.473", "Ga 1.590 4.594 19.473", "N -0.001 1.837 21.437", "N -1.593 4.594 21.437", "N 3.181 1.837 21.437", "N 1.590 4.594 21.437", "Ga 1.590 0.919 22.066", "Ga -0.001 3.675 22.065", "Ga 4.773 0.918 22.066", "Ga 3.181 3.675 22.066", "N 1.590 0.918 24.035", "N -0.002 3.675 24.034", "N 4.773 0.918 24.034", "N 3.181 3.675 24.034", "Al -0.002 1.837 24.591", "Al -1.593 4.594 24.591", "Al 3.181 1.837 24.591", "Al 1.590 4.594 24.591", "N -0.001 1.837 26.488", "N -1.593 4.593 26.489", "N 3.181 1.837 26.489", "N 1.590 4.593 26.488", "Al 1.590 0.918 27.055", "Al -0.001 3.675 27.055", "Al 4.773 0.918 27.055", "Al 3.182 3.675 27.055", "N 1.590 0.918 28.951", "N -0.001 3.675 28.951", "N 4.773 0.918 28.951", "N 3.182 3.675 28.951", "Al -0.001 1.837 29.517", "Al -1.592 4.594 29.517", "Al 3.182 1.837 29.517", "Al 1.590 4.594 29.517", "N -0.001 1.837 31.413", "N -1.592 4.594 31.413", "N 3.182 1.837 31.413", "N 1.590 4.594 31.413", "Al 1.591 0.919 31.979", "Al -0.001 3.675 31.979", "Al 4.773 0.919 31.979", "Al 3.182 3.675 31.978", "N 1.591 0.919 33.874", "N -0.001 3.675 33.874", "N 4.774 0.919 33.874", "N 3.182 3.675 33.874", "Al -0.001 1.838 34.440", "Al -1.592 4.594 34.440", "Al 3.182 1.838 34.440", "Al 1.591 4.594 34.440", "N -0.001 1.838 36.336", "N -1.592 4.594 36.336", "N 3.182 1.838 36.336", "N 1.591 4.594 36.336", "Al 1.591 0.919 36.902", "Al -0.001 3.676 36.902", "Al 4.774 0.919 36.902", "Al 3.182 3.676 36.902", "N 1.591 0.920 38.798", "N -0.001 3.676 38.798", "N 4.774 0.919 38.798", "N 3.182 3.676 38.798", "Al -0.001 1.838 39.364", "Al -1.592 4.595 39.364", "Al 3.182 1.838 39.364", "Al 1.591 4.595 39.364", "N -0.001 1.838 41.260", "N -1.592 4.595 41.260", "N 3.182 1.838 41.260", "N 1.591 4.595 41.260", "Al 1.591 0.919 41.826", "Al -0.001 3.676 41.826", "Al 4.774 0.919 41.826", "Al 3.182 3.676 41.826", "N 1.591 0.920 43.722", "N -0.001 3.676 43.722", "N 4.774 0.920 43.722", "N 3.182 3.676 43.722", "Al 0.000 1.838 44.286", "Al -1.592 4.595 44.286", "Al 3.182 1.838 44.286", "Al 1.591 4.595 44.287"], "doped": ["N 0.000 1.837 0.657", "N -1.591 4.594 0.657", "N 3.183 1.837 0.657", "N 1.591 4.594 0.657", "Ga 1.591 0.919 1.277", "Ga 0.000 3.675 1.277", "Ga 4.774 0.918 1.277", "Ga 3.183 3.675 1.277", "N 1.591 0.919 3.233", "N 0.000 3.675 3.233", "N 4.774 0.918 3.233", "N 3.182 3.675 3.233", "Ga 0.000 1.837 3.843", "Ga -1.591 4.594 3.843", "Ga 3.183 1.837 3.843", "Ga 1.591 4.594 3.845", "N 0.000 1.837 5.800", "N -1.592 4.594 5.800", "N 3.182 1.837 5.800", "N 1.591 4.594 5.803", "Ga 1.591 0.919 6.411", "Ga -0.001 3.674 6.411", "Ga 4.774 0.920 6.411", "Ga 3.184 3.674 6.411", "N 1.591 0.919 8.367", "N -0.003 3.674 8.368", "N 4.774 0.921 8.368", "N 3.185 3.674 8.368", "Ga 0.002 1.836 8.982", "Ga -1.592 4.596 8.982", "Ga 3.181 1.836 8.982", "Ga 1.591 4.594 8.968", "N 0.003 1.836 10.942", "N -1.592 4.598 10.942", "N 3.179 1.836 10.942", "N 1.591 4.594 10.917", "Ga 1.591 0.919 11.570", "Ga 0.008 3.680 11.538", "Ga 4.774 0.910 11.538", "Ga 3.175 3.680 11.538", "N 1.591 0.919 13.554", "N 0.015 3.684 13.487", "N 4.774 0.901 13.487", "N 3.167 3.684 13.487", "Ga -0.039 1.860 14.097", "Ga -1.592 4.549 14.097", "Ga 3.222 1.860 14.097", "Ga 1.591 4.594 14.170", "N -0.051 1.867 16.048", "N -1.592 4.535 16.049", "N 3.233 1.867 16.049", "N 1.591 4.594 16.141", "Ga 1.591 0.919 16.305", "Ga 0.000 3.675 16.803", "Ga 4.774 0.919 16.803", "Ga 3.183 3.675 16.803", "Te 1.591 0.919 18.766", "N 0.036 3.696 18.776", "N 4.774 0.878 18.776", "N 3.147 3.696 18.776", "Ga -0.318 2.021 19.714", "Ga -1.591 4.228 19.713", "Ga 3.500 2.021 19.713", "Ga 1.592 4.594 19.471", "N -0.014 1.846 21.649", "N -1.591 4.578 21.649", "N 3.196 1.846 21.649", "N 1.591 4.594 21.502", "Ga 1.591 0.919 22.196", "Ga 0.021 3.687 22.243", "Ga 4.774 0.895 22.243", "Ga 3.162 3.687 22.243", "N 1.591 0.919 24.180", "N 0.010 3.681 24.198", "N 4.774 0.907 24.198", "N 3.172 3.681 24.198", "Al 0.005 1.835 24.727", "Al -1.591 4.600 24.727", "Al 3.178 1.835 24.727", "Al 1.591 4.594 24.758", "N -0.001 1.838 26.619", "N -1.592 4.594 26.619", "N 3.183 1.838 26.619", "N 1.591 4.594 26.638", "Al 1.591 0.919 27.171", "Al -0.002 3.674 27.176", "Al 4.774 0.922 27.176", "Al 3.185 3.674 27.176", "N 1.591 0.919 29.060", "N -0.001 3.674 29.063", "N 4.774 0.920 29.063", "N 3.184 3.674 29.063", "Al 0.000 1.837 29.613", "Al -1.592 4.594 29.613", "Al 3.182 1.837 29.613", "Al 1.591 4.594 29.610", "N 0.000 1.837 31.500", "N -1.592 4.594 31.500", "N 3.182 1.837 31.500", "N 1.591 4.594 31.499", "Al 1.591 0.919 32.051", "Al 0.000 3.675 32.050", "Al 4.774 0.918 32.050", "Al 3.182 3.675 32.050", "N 1.591 0.919 33.938", "N 0.000 3.675 33.938", "N 4.774 0.918 33.938", "N 3.182 3.675 33.938", "Al 0.000 1.837 34.488", "Al -1.592 4.594 34.488", "Al 3.183 1.837 34.488", "Al 1.591 4.594 34.488", "N 0.000 1.837 36.375", "N -1.592 4.594 36.375", "N 3.183 1.837 36.375", "N 1.591 4.594 36.376", "Al 1.591 0.919 36.926", "Al 0.000 3.675 36.926", "Al 4.774 0.919 36.926", "Al 3.183 3.675 36.926", "N 1.591 0.919 38.813", "N 0.000 3.675 38.813", "N 4.774 0.919 38.813", "N 3.183 3.675 38.813", "Al 0.000 1.837 39.364", "Al -1.592 4.594 39.364", "Al 3.183 1.837 39.364", "Al 1.591 4.594 39.364", "N 0.000 1.837 41.251", "N -1.592 4.594 41.251", "N 3.183 1.837 41.251", "N 1.591 4.594 41.251", "Al 1.591 0.919 41.802", "Al 0.000 3.675 41.801", "Al 4.774 0.919 41.801", "Al 3.183 3.675 41.801", "N 1.591 0.919 43.689", "N 0.000 3.675 43.689", "N 4.774 0.919 43.689", "N 3.183 3.675 43.689", "Al 0.000 1.837 44.238", "Al -1.592 4.594 44.238", "Al 3.183 1.837 44.238", "Al 1.591 4.594 44.238"]}, "notes_on_the_results": {"warnings": ["The clean cell has a built-in field, so its band edges are followed to the boundary, and in r²SCAN its offsets change by 0.11 eV for each Å by which that is placed differently.", "The cell's built-in field acts on any carriers that the dopant frees, so its values depend on the layers' thickness.", "The cell is so narrow that on a main site, in r²SCAN, Te presses one of its neighbours to 2.52 Å from one of its copy's, against 3.18 Å in the clean cell. So the results may be far from a lone dopant's."]}, "run_times": ["r²SCAN relaxation in our DFT code, 23 runs (144 atoms): 68 to 351 s each on 16 vCPUs (AMD EPYC).", "search of the dopant's sites with the learned potential PET-MAD (144 atoms): 131 s on 16 vCPUs (Intel Xeon).", "r²SCAN single point in our DFT code, 16 runs (144 atoms): 36 to 404 s each on 16 vCPUs (AMD EPYC).", "run in our DFT code that needed a larger machine, 3 runs (144 atoms): 420 to 508 s each on 32 vCPUs (AMD EPYC).", "r²SCAN single point in our DFT code, 3 runs (144 atoms): 535 to 641 s each on 60 vCPUs (AMD EPYC, Intel Xeon).", "r²SCAN single point in our DFT code, 2 runs (144 atoms): 462 to 477 s each on 32 vCPUs (AMD EPYC).", "HSE06 single point in our DFT code, 2 runs (144 atoms): 128 to 205 s each on 16 vCPUs (AMD EPYC).", "HSE06 single point in our DFT code, 8 runs (144 atoms): 203 to 393 s each on 32 vCPUs (AMD EPYC).", "r²SCAN band edges of a bulk crystal in our DFT code, 4 runs (4 atoms): 4 to 8 s each on 16 vCPUs (AMD EPYC).", "HSE06 band edges of a bulk crystal in our DFT code, 2 runs (4 atoms): 8 to 10 s each on 16 vCPUs (AMD EPYC)."]}